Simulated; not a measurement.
{"formula": "C17H15CdNO6", "space_group": "C2/c", "property": "vacancy", "of": {"defect": "O vacancy", "site": ["O", "8f", 0.0298, 0.3545, 0.5799], "charge": 0}, "method": {"name": "r²SCAN+rVV10 supercell, relaxed in a fixed cell", "program": "dft", "known_error": "In 25 pure metals the vacancy's energy was 0.3 eV from the measured one on average and up to 1.1 eV off, and O's in twelve oxides 0.8 eV and up to 1.9; no alloy or metallic compound was checked, and of magnetic compounds only two oxides, whose O vacancies were 0.3 and 0.9 eV too high."}, "notes": ["It is in a supercell of 160 atoms that repeats every 10.1 Å.", "In the compound the chemical potential of O is at most its element's, and wherever it is lower, the vacancy costs less by as much.", "Only the neutral defect was calculated, though in a crystal with a gap a charged one may cost less.", "An element's sites are numbered in the order in which the structure lists them.", "The remaining notes are on the crystal's structure and ground state.", "The gap in r²SCAN+rVV10 is typically 20 to 30% too narrow, by our tests."], "structure": {"cell": {"a": 10.053, "b": 20.693, "c": 7.569, "beta": 107.81}, "sites": [["N", "4e", 0, 0.2457, 0.25], ["H", "4e", 0, 0.8518, 0.25], ["H", "8f", 0.0226, 0.256, 0.5958], ["H", "8f", 0.0243, 0.453, 0.5953], ["H", "8f", 0.1355, 0.4135, 0.9135], ["H", "8f", 0.1364, 0.2963, 0.9134], ["H", "8f", 0.2048, 0.0295, 0.2151], ["H", "8f", 0.2142, 0.2413, 0.3188], ["H", "8f", 0.2253, 0.1223, 0.3326], ["Cd", "4e", 0, 0.3556, 0.25], ["C", "4e", 0, 0.0396, 0.25], ["C", "4e", 0, 0.1105, 0.25], ["C", "4e", 0, 0.9041, 0.25], ["C", "8f", 0.0213, 0.4118, 0.8545], ["C", "8f", 0.0222, 0.2976, 0.8542], ["C", "8f", 0.1146, 0.0051, 0.2326], ["C", "8f", 0.1157, 0.0621, 0.7342], ["C", "8f", 0.12, 0.2124, 0.2893], ["C", "8f", 0.1244, 0.1458, 0.2925], ["C", "8f", 0.2428, 0.0969, 0.7223], ["O", "8f", 0.0298, 0.3545, 0.5799], ["O", "8f", 0.1619, 0.4363, 0.3128], ["O", "8f", 0.2464, 0.3433, 0.2469]], "relaxed_in": "r²SCAN+rVV10", "starting_structure": "a measured one from the Crystallography Open Database"}, "values": {"formation_energy_with_its_atom_put_in_its_element_eV": 1.8, "the_same_with_no_atom_moved_eV": 4.59, "element_as": "O₂ molecules", "change_of_net_moment_muB": 0.0}, "ground_state": {"method": "r²SCAN+rVV10", "program": "dft", "energy_above_hull_meV_per_atom": 193, "magnetic_order": "none"}, "notes_on_the_results": {"notes": ["Of the sites that DFT relaxed, the cheapest is O1.", "Relaxing moves the nearest atoms: 2 C by 0.05 to 0.71 Å inwards. The distances that shorten by 0.4 Å or more, to under 3.6 Å, are 1 C–C from 2.36 to 1.55 Å, 1 Cd–H from 3.28 to 2.65 Å, 1 Cd–H from 3.47 to 2.92 Å, 2 C–H from 2.63 to 2.19 Å, 2 C–H from 3.29 to 2.23 Å, 1 C–H from 3.37 to 2.86 Å and 17 more, which may include new bonds. Further out, 2 H move by 0.7 to 1.5 Å.", "The crystal's gap in r²SCAN+rVV10 is 3.35 eV, and the vacancy leaves no level deep in it, and no free electrons or holes. Its filled levels lie in the valence band or near it, so any electrons that it frees lie that low, which doesn't rule out a deep donor.", "A learned potential (PET-OMat) gave DFT its first guess, and found no other low minimum by pushing the atoms around this vacancy. From the undistorted crystal, DFT reached the same energy. Further sites were relaxed only with that potential, which puts O2 and O3 higher, though it can misrank them."]}, "run_times": {"this_property": ["Choice of a supercell: 2 s on 16 vCPUs (AMD EPYC).", "The learned potential PET-OMat, relaxations of a supercell with a vacancy (159 atoms, 3 defect positions): 19 min on 16 vCPUs (AMD EPYC).", "r²SCAN+rVV10 relaxation in a fixed cell, 3 runs (5 k-points): from 44 s (159 atoms, 8 steps) to 80 s (159 atoms, 12 steps) on 16 vCPUs (AMD EPYC), summing to 3.1 min.", "r²SCAN+rVV10 single point, 8 runs: from 8 s (80 atoms, 10 k-points) to 49 s (159 atoms, 5 k-points, spin-polarised) on 16 vCPUs (AMD EPYC), summing to 4.0 min.", "Together these used 7.0 vCPU-hours.", "Its runs, timed or not, include those on the perfect crystal, but not any shared ones behind its element's energy."]}}